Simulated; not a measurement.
{"formula": "Rb2BaNpS4", "space_group": "P2/m", "property": "magnetic ground state among collinear orders", "method": {"name": "r²SCAN+rVV10", "program": "dft", "known_error": "On compounds of Ce, Yb and the actinides in our tests, it told rightly whether a magnet has a net moment or is an antiferromagnet in 29 of 41, and gave moments to 30 of 43 that have no magnetic order."}, "notes": ["The moments are spins alone, and a site's is that within a sphere whose radius is about 0.4 of its atom's shortest bond.", "A label such as S1 counts that element's sites, in the structure's order.", "The values with spin–orbit coupling rest on a further run, with no atom moved and the spins started along c. All the others leave it out. A small change in an actinide's spin doesn't show that the coupling matters little.", "A partly filled 5f shell has several states in r²SCAN, and a calculation can end in one that is up to 0.1 eV per atom above the lowest, with another gap and another ranking of the magnetic orders.", "The moments on neptunium are the spins alone, without the orbital moment, which opposes the spin and is usually as large or larger. The real moments on neptunium, and their order, may be quite different, or they may vanish.", "r²SCAN puts the filled 5f levels of neptunium too high and the empty ones too low, so the real gap may be much wider than r²SCAN's."], "caution": "Some of these results are doubtful; see the notes after them.", "values": {"magnetic_order": "ferromagnetic", "kind_of_order_is_decided_in_this_method": false, "net_moment_μB_per_formula_unit": 3.0, "magnetisation_T": 0.14, "site_moments_μB": {"Np": 2.95, "S1": -0.05, "S2": -0.05}, "with_spin_orbit": {"sizes_of_spin_moments_μB": {"Np": 2.8}, "net_spin_moment_μB_per_formula_unit": 2.87}, "without_it_on_the_same_k_points": {"sizes_of_spin_moments_μB": {"Np": 2.95}, "net_spin_moment_μB_per_formula_unit": 3.0}, "list_of_orders": [{"order": "spins opposed in none of the Np–Np pairs at 4.26 Å, none at 7.66 Å and all at 7.92 Å", "energy_meV_per_magnetic_atom": -0.1}, {"order": "spins opposed in none of the Np–Np pairs at 4.26 Å, none at 7.66 Å and half at 7.92 Å", "energy_meV_per_magnetic_atom": -0.1}, {"order": "parallel spins", "energy_meV_per_magnetic_atom": 0}, {"order": "spins opposed in none of the Np–Np pairs at 4.26 Å, half at 7.66 Å and none at 7.92 Å", "energy_meV_per_magnetic_atom": 0.1}, {"order": "spins opposed in all of the Np–Np pairs at 4.26 Å, all at 7.66 Å and none at 7.92 Å", "energy_meV_per_magnetic_atom": 13.9}]}, "structure": {"cell": {"a": 7.663, "b": 4.262, "c": 7.925, "beta": 107.99}, "sites": [["Rb", "1a", 0, 0, 0], ["Rb", "1e", 0.5, 0.5, 0], ["Ba", "1f", 0, 0.5, 0.5], ["Np", "1g", 0.5, 0, 0.5], ["S", "2m", 0.2771, 0, 0.7009], ["S", "2n", 0.2954, 0.5, 0.3055]], "relaxed_in": "r²SCAN+rVV10", "starting_structure": "a calculated one from the Alexandria database"}, "ground_state": {"method": "r²SCAN+rVV10", "program": "dft", "energy_above_hull_meV_per_atom": 37}, "notes_on_the_results": {"notes": ["By their coarse meshes of k-points, the list's energies can be several meV off.", "The magnetic order is undecided, since the lowest states are too close to rank with confidence. One of them has opposed spins and no net moment, and the values are for another.", "No state is clearly lower than this one, of those found from 13 collinear starts. The list's distances and energies, per Np, are from rougher runs with fewer k-points, on the structure relaxed from parallel spins. With the full k-points, and relaxed only where that promised a gain, the best other state lies 0.1 meV per Np lower. That is so slight that parallel spins are shown by convention. In the rougher runs, an opposed order at +0.2 meV per Np has a gap in r²SCAN+rVV10 that is 0.14 eV wider than parallel spins'. The list leaves out further states, from +0.2 up."]}}